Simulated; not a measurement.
{"formula": "Sc2Zn2Ga", "space_group": "C2/m", "property": "plasma frequency and Fermi velocity", "method": {"name": "r²SCAN", "program": "The DFT code and BoltzTraP2 26.3.1", "known_error": "In our tests on 28 metals, its plasma frequencies missed the measured ones by 13% in the median and were mostly too high, most of all in the magnets Fe and FeSn, at 1.7 and 2.6 times the measured."}, "notes": ["BoltzTraP2 interpolated the bands from 2466 irreducible k-points. The sums over the Fermi surface are at 300 K, without spin–orbit coupling. The plasma frequency is Drude's, unscreened. All electrons are taken to have one mean free path λ, which isn't calculated. Correlations that make electrons heavier are left out.", "These are the figures of the magnetic order that is given, and can change much with that order."], "caution": "The crystal's structure or ground state is in some doubt; see the notes after the results.", "structure": {"cell": {"a": 10.072, "b": 4.152, "c": 9.742, "beta": 116.05}, "sites": [["Sc", "4i", 0.0158, 0, 0.3326], ["Sc", "4i", 0.1834, 0, 0.0956], ["Zn", "4i", 0.3621, 0, 0.4371], ["Zn", "4i", 0.4731, 0, 0.1149], ["Ga", "4i", 0.2756, 0, 0.6689]], "relaxed_in": "r²SCAN", "starting_structure": "a calculated one from the Alexandria database"}, "values": {"plasma_frequency_eV": 3.0, "rms_fermi_velocity_1e5_m_per_s": 2.9, "resistivity_times_mean_free_path_1e-16_ohm_m2": 17.2, "lowest_plasma_frequency_eV": 2.82, "highest_plasma_frequency_eV": 3.18, "resistivity_times_mean_free_path_along_best_axis_1e-16_ohm_m2": 16.1, "resistivity_times_mean_free_path_along_worst_axis_1e-16_ohm_m2": 19.5, "spin_polarisation_of_current_percent": 0}, "ground_state": {"method": "r²SCAN", "program": "dft", "energy_above_hull_meV_per_atom": 76, "magnetic_order": "ferromagnetic", "kind_of_order_is_decided_in_this_method": false}, "notes_on_the_results": {"notes": ["The plasma frequency is 3.18 eV along b, 3.00 at 5° from c and 2.82 at 5° from the normal to the bc plane, with a root mean square of 3.00.", "The resistivity times λ is 16.1 × 10⁻¹⁶ Ω m² at 7° from c, 16.3 along b and 19.5 at 7° from the normal to the bc plane, with a harmonic mean of 17.2.", "The mean plasma frequency is 2.13 eV for the majority spin and 2.12 eV for the minority spin, which add in squares. In these sums the two spins have 0.41 and 0.34 states per eV and atom, with root-mean-square velocities of 2.78 and 3.03 × 10⁵ m/s. With one relaxation time, the current's spin polarisation is 0%.", "The remaining notes are on the crystal's structure and ground state.", "The magnetic order is undecided, since the lowest states are too close to rank with confidence. DFT often gives a metal weak moments that the real one lacks, so this one's may not be real."]}, "run_times": {"this_property": ["r²SCAN single point with band energies, 8 runs (10 atoms, 540 k-points, spin-polarised): from 29 s to 2.3 min (both of those: bands at 320 k-points) on 16 vCPUs, summing to 11 min.", "BoltzTraP2, band interpolation and Boltzmann transport, 4 runs (10 atoms, 16 bands): from 5 s (326 irreducible k-points) to 30 s (2,466 irreducible k-points) on 4 vCPUs (AMD EPYC), summing to 53 s.", "Together these used 2.9 vCPU-hours."]}}